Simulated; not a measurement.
{"formula": "LuZn3", "space_group": "Pnma", "property": "Bader charges", "method": {"name": "r²SCAN, with Bader's analysis of the density", "program": "our DFT code", "known_error": "In our tests on over 100 crystals, our DFT code's and VASP's mean charges of an element differed by 0.01 e in the median, and by about 0.3 e at most, in perchlorates, where our DFT code's match a calculation with all the electrons."}, "notes": ["Sites are numbered by element in the order of the structure's list, and are given only where an element's atoms differ by 0.05 e or more.", "A Bader charge is not an oxidation state: in a salt it's usually smaller, and in an alloy it also counts how the atoms share the space.", "Our own script averages the atoms' charges, and gives any maximum of the density on a bond between two like atoms of a non-metal or metalloid to those atoms.", "Electrons between the atoms, as in an electride, count as an atom's unless the density has a maximum there."], "values": {"mean_charges_e": {"Lu": 1.57, "Zn": -0.52}, "charges_of_unlike_sites_e": {"Zn1": -0.57, "Zn2": -0.6, "Zn3": -0.4}, "mean_basin_volumes_Å3": {"Lu": 15.6, "Zn": 17.7}}, "structure": {"cell": {"a": 6.57, "b": 4.247, "c": 9.834}, "sites": [["Lu", "4c", 0.2215, 0.25, 0.1647], ["Zn", "4c", 0.0792, 0.25, 0.8533], ["Zn", "4c", 0.2812, 0.25, 0.4578], ["Zn", "4c", 0.4609, 0.25, 0.8964]], "relaxed_in": "r²SCAN", "starting_structure": "a calculated one from the Materials Project"}, "ground_state": {"method": "r²SCAN", "program": "our DFT code", "energy_above_hull_meV_per_atom": 0, "magnetic_order": "none"}, "run_times": {"this_property": ["Our DFT code, r²SCAN single point with Bader charges (16 atoms, 324 k-points): 23 s on 16 vCPUs (AMD EPYC)."]}}